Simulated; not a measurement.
{"formula": "Ca3(BH4)3(BO3)", "space_group": "Cmc2_1", "property": "lattice thermal conductivity", "of": {"temperature_K": 300}, "method": {"name": "the phonons' Boltzmann equation with three-phonon, four-phonon and isotope scattering, and wave-like tunnelling between branches, on forces from r²SCAN", "program": "The DFT code, phono3py 4.13 and FourPhonon 1.3, with our own scripts for the force constants", "known_error": "In our tests near 300 K, some in PBEsol, crystals that were too anharmonic for this method or had imaginary modes came out at 0.3 to 4 times the measured value."}, "notes": ["The crystal is taken as perfectly ordered, and any mixing of its elements on one kind of site, as in a solid solution, would usually lower the conductivity, and greatly if their masses differ widely.", "An element's sites are numbered in the order in which the structure lists them.", "Wavevectors q are in the reciprocal axes of the conventional cell.", "The remaining notes are on the crystal's structure and ground state.", "The gap in r²SCAN is typically 20 to 30% too narrow, by our tests."], "caution": "Some of these results are doubtful; see the notes after them.", "structure": {"cell": {"a": 8.937, "b": 7.999, "c": 11.748}, "sites": [["Ca", "4a", 0, 0.0793, 0], ["Ca", "8b", 0.2318, 0.2217, 0.2684], ["H", "4a", 0, 0.3508, 0.7928], ["H", "4a", 0, 0.4105, 0.3339], ["H", "8b", 0.1088, 0.4879, 0.1932], ["H", "8b", 0.1245, 0.2405, 0.4523], ["H", "8b", 0.1623, 0.3356, 0.979], ["H", "8b", 0.1799, 0.1238, 0.5945], ["H", "8b", 0.2442, 0.3575, 0.5643], ["B", "4a", 0, -0.001, 0.7758], ["B", "4a", 0, 0.4931, 0.754], ["B", "8b", 0.2235, 0.2213, 0.5216], ["O", "4a", 0, 0.1233, 0.1932], ["O", "8b", 0.1329, 0.0485, 0.8241]], "relaxed_in": "r²SCAN", "starting_structure": "a calculated one from the Materials Project"}, "values": {"conductivity_W_per_m_K": null}, "ground_state": {"method": "r²SCAN", "program": "dft", "energy_above_hull_meV_per_atom": 0, "magnetic_order": "none"}, "notes_on_the_results": {"notes": ["The conductivity isn't settled, since the calculation gives its phonons a mean width of 22.9% of their frequencies, counting none as over 100%, which is too wide for the method, whose limit is 8%. That width may be the method's error, since the crystal has stiff bonds, with phonons up to 2492 cm⁻¹, and where such bonds swing, as in a molecular ion, this method can overstate four-phonon scattering. Without four-phonon scattering, whose calculated rates are unsure once they are so high, the mean width would be 6.1%. The fitted force constants give no imaginary phonon.", "The solution itself came to 1.46 W/(m K), as a mean over directions. That and the figures below may be far off, and count as no values. In our tests, crystals that were too anharmonic mostly came out at 0.4 to 0.9 times their measured conductivities, but CuI at 4 times. The force constants were fitted to the forces in 70 randomly displaced supercells, with Born charges found by perturbation theory with r²SCAN.", "By direction, the solution came to 1.33 W/(m K) along a, 1.54 along b and 1.51 along c.", "The heat capacity is 2.09 MJ/(m³ K). In displacements as large as classical thermal motion's, the cubic forces are 17% of the harmonic ones. The strongest bonds set that figure, which says little of a loosely held atom. Over all the modes, most of which carry little heat, the phonons' widths are on average 22.9% of their frequencies, and would be 6.1% without four-phonon scattering. Four-phonon collisions make 36% of the scattering of those that carry the heat.", "Half of the heat is carried by phonons below 55 cm⁻¹, and nine tenths below 129, in a spectrum that reaches 2492 and whose widest gap runs from 1335 to 2363. Half is carried by free paths of over 7.4 nm, in modes that hold 0.56% of the heat capacity. Half is carried by phonons that are faster than 3.2 km/s, and half by those that live longer than 2.1 ps. These medians follow whichever modes still carry the heat, so more scattering can raise them.", "By frequency, 25% of the heat is carried below 40 cm⁻¹, and from there, in steps of 20 cm⁻¹, the shares are 32, 13, 9, 7, 5, 2 and 2%, with 4% above 180. By branch, counted from the lowest at each wavevector, the first 6 carry 37, 23, 7, 5, 9 and 1%, and the other 126 together 18%.", "These are the 8 modes with the largest shares of the heat on this mesh of 90 wavevectors, each with its number of equivalent wavevectors, its frequency, speed and lifetime, and their joint share: branch 1 at q = (0, 1/5, 0), ×2, 29 cm⁻¹, 3.4 km/s, 20 ps, 11.1%; branch 1 at q = (0, 0, 1/3), ×2, 31 cm⁻¹, 3.1 km/s, 13 ps, 7.9%; branch 2 at q = (1/3, 1/5, 0), ×4, 54 cm⁻¹, 3.3 km/s, 3.7 ps, 4.8%; branch 1 at q = (1/3, 0, 0), ×2, 44 cm⁻¹, 3.3 km/s, 5.2 ps, 4.5%; branch 3 at q = (0, 1/5, 0), ×2, 55 cm⁻¹, 6.1 km/s, 2.5 ps, 4.4%; branch 2 at q = (0, 0, 1/3), ×2, 33 cm⁻¹, 3.2 km/s, 6.7 ps, 4.3%; branch 5 at q = (0, 1/5, 1/3), ×4, 83 cm⁻¹, 5.1 km/s, 1.4 ps, 3.7%; branch 1 at q = (0, 1/5, 1/3), ×4, 44 cm⁻¹, 3.3 km/s, 3.1 ps, 3.2%. The modes nearest Γ also stand for the longer waves that the mesh misses, so their shares, and those of the lowest frequencies, depend on the mesh. The four-phonon rates are sampled at random, so the lifetime and share of a mode that is scattered mostly that way can be far off.", "It would be 29% higher without four-phonon scattering, the same with one isotope of each element, and the same by relaxation times. Tunnelling between modes gives 56% of it, or 0.81 W/(m K), which is left out of the shares of the heat above. Our own correction for the longest sound waves, which phono3py's mesh samples poorly, gives 10% of the conductivity. In grains of 100 nm, whose walls scatter every phonon, it is 1.37 W/(m K), or 94% as much. That includes 0.81 W/(m K) of tunnelling, which was calculated again with the walls' scattering added to the modes' widths. Of the heat in those grains, tunnelling aside, half is carried below 59 cm⁻¹ and nine tenths below 138, and the lowest three branches carry 62%. With tunnelling, the conductivity within such a grain is 1.29 W/(m K) along a, 1.40 along b and 1.41 along c. Tunnelling isn't calculated again for the mean values without four-phonon scattering and with one isotope of each element, but is held at 0.81 W/(m K).", "By the fitted force constants, the lowest optical mode at Γ is 71 cm⁻¹, moving the atoms mostly along a, with 64% of its kinetic energy on Ca (63% on Ca2), 21% on O (15% on O2) and 11% on B; and the lowest mode of the waves that double the cell, at q = (0, 0, 1/2), is 45 cm⁻¹, moving the atoms mostly along b, with 58% of its kinetic energy on Ca (41% on Ca2 and 18% on Ca1), 21% on O (14% on O2) and 17% on B. A mode can be low because its atoms are heavy, so these shares needn't show which atom is held most loosely.", "At 300 K its phonons are strongly damped. Heat then also shifts their frequencies, which is left out, and can change the value by a third or more. The widths and the four-phonon share may be too high, and the conductivity too low, since the crystal has stiff bonds, with phonons up to 2492 cm⁻¹, and where such bonds swing, as in a molecular ion, this method can overstate four-phonon scattering. Hydrogen's zero-point motion is large, and its effect on the force constants is left out. In our test, r²SCAN gave LiH 1.5 times its measured conductivity, and NaH 3 times a pressed pellet's.", "A separate calculation of its harmonic spectrum, by frozen waves, found no imaginary mode at its own wavevectors."]}, "run_times": {"this_property": ["Drawing of randomly displaced supercells: 7 s on 4 vCPUs (AMD EPYC).", "r²SCAN single point, 74 runs: from 5 s (132 atoms, 2 k-points) to 30 s (220 atoms, 6 k-points) on 16 vCPUs (AMD EPYC), summing to 14 min.", "r²SCAN DFPT permittivity and Born charges with their ground state (44 atoms, 32 k-points, further k-points of its own for the field's response): 20 s on 16 vCPUs (AMD EPYC).", "phono3py and FourPhonon, phonon Boltzmann transport with three-phonon scattering and randomly sampled four-phonon processes, after a fit of force constants to given forces (44 atoms, 90 three-phonon q-points): 21 min on 16 vCPUs (AMD EPYC).", "Together these used 9.6 vCPU-hours."]}}